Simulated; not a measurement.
{"formula": "Cu3MnTe2S2", "space_group": "Cmm2", "property": "magnetic ground state among collinear orders", "method": {"name": "r²SCAN", "program": "dft", "known_error": "On metals of V to Ni other than oxides and halides in our tests, it told rightly whether a magnet has a net moment or is an antiferromagnet in 82 of 96, made strong magnets' net moments 14% too large on average, and gave moments to 13 of 22 that have no magnetic order. Its competing phases and elements may have used any of our builds. Put on one zero, their energies agreed within 0.13 meV per atom in nine of ten, but about one magnetic run in fifty ended in another state."}, "notes": ["The moments are spins alone, and a site's is that within a sphere whose radius is about 0.4 of its atom's shortest bond.", "A label such as Cu1 counts that element's sites, in the structure's order.", "The values with spin–orbit coupling rest on a further run, with no atom moved and the spins started along c. All the others leave it out.", "The polarisation is averaged over about 0.1 eV.", "Moments that are too large can reverse the polarisation's sign, as they do in iron.", "In our tests r²SCAN made most magnetic metals' net moments too large, a few by over half. A weak moment can be several times too large, and even a large one may not be real.", "Without a U, r²SCAN can turn an insulating sulfide or selenide with moments into a metal, as r²SCAN did GaV₄S₈ in our tests, though most such metals had no gap in HSE06 either."], "caution": "Some of these results are doubtful; see the notes after them.", "structure": {"cell": {"a": 7.793, "b": 8.172, "c": 5.597}, "sites": [["Cu", "2a", 0, 0, 0], ["Cu", "4c", 0.25, 0.25, 0.4546], ["Mn", "2a", 0, 0, 0.4834], ["Te", "4d", 0.2728, 0, 0.7405], ["S", "4e", 0, 0.2211, 0.2511]], "relaxed_in": "r²SCAN", "starting_structure": "a calculated one, made by putting other elements into a structure from the Materials Project or the Crystallography Open Database and relaxing it with the learned potential PET-OMat"}, "values": {"magnetic_order": "ferromagnetic", "kind_of_order_is_decided_in_this_method": true, "net_moment_μB_per_formula_unit": 2.06, "magnetisation_T": 0.13, "site_moments_μB": {"Cu1": -0.14, "Cu2": -0.14, "Mn": 2.97, "Te": -0.15, "S": -0.09}, "spin_polarisation_at_fermi_level_percent": 77, "with_spin_orbit": {"sizes_of_spin_moments_μB": {"Mn": 2.98}, "net_spin_moment_μB_per_formula_unit": 2.09}, "without_it_on_the_same_k_points": {"sizes_of_spin_moments_μB": {"Mn": 2.97}, "net_spin_moment_μB_per_formula_unit": 2.05}, "list_of_orders": [{"order": "parallel spins", "energy_meV_per_magnetic_atom": 0}, {"order": "spins opposed in half of the Mn–Mn pairs at 5.60 Å and none at 5.65 Å", "energy_meV_per_magnetic_atom": 7.4}, {"order": "spins opposed in all of the Mn–Mn pairs at 5.60 Å and none at 5.65 Å", "energy_meV_per_magnetic_atom": 15.6}, {"order": "spins opposed in none of the Mn–Mn pairs at 5.60 Å and half at 5.65 Å", "energy_meV_per_magnetic_atom": 42}]}, "ground_state": {"method": "r²SCAN", "program": "dft", "energy_above_hull_meV_per_atom": 76}, "notes_on_the_results": {"notes": ["By their coarse meshes of k-points, the list's energies can be several meV off.", "This is the lowest state found from eight collinear starts. The list's distances and energies, per Mn, are from rougher runs with fewer k-points, on the structure relaxed from parallel spins. With the two compared states relaxed and with the full k-points, the best other state of short period (spins opposed in all of the pairs at 5.60 Å and none at 5.65 Å) lies 15.6 meV per Mn higher. An order that turns over less often, as with two layers up and two down, or unevenly, as with one spin in four, lies closer to parallel spins, at +5.7 meV per Mn with the full k-points, but isn't counted as the best other state. The list leaves out further states, from +51 up.", "It isn't a half-metal: the minority spin has a gap of 1.36 eV, but the Fermi level lies 0.18 eV below it."]}}